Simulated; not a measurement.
{"formula": "Mg5(BO3)3F", "space_group": "Pnma", "property": "point defect", "of": {"defect": "F on O's site", "site": ["O", "8d", 0.0079, 0.1352, 0.8112]}, "method": {"name": "HSE06 supercell at one k-point, with the atoms held where r²SCAN left them after a search in PBEsol, and corrected for its size", "program": "VASP 6.6.1, with our DFT code for the band gap and the permittivities, and pydefect 0.10.1 for the correction", "known_error": "This sort of defect wasn't checked systematically, but donors' levels deeper than 0.1 eV were 0.3 eV from measured ones on average, and anion vacancies' 0.5 eV."}, "notes": ["Only the nearest neighbours are listed, so longer bonds may be left out.", "The remaining notes are on the crystal's structure and ground state.", "The gap in r²SCAN is typically 20 to 30% too narrow, by our tests."], "caution": "Some of these results are doubtful; see the notes after them.", "structure": {"cell": {"a": 10.046, "b": 14.822, "c": 4.528}, "sites": [["Mg", "4c", 0.0808, 0.25, 0.0027], ["Mg", "8d", 0.1312, 0.0571, 0.4996], ["Mg", "8d", 0.1515, 0.6487, 0.4891], ["B", "4c", 0.2223, 0.25, 0.4538], ["B", "8d", 0.0743, 0.576, 0.0354], ["O", "4c", 0.2537, 0.25, 0.7486], ["O", "8d", 0.0079, 0.1352, 0.8112], ["O", "8d", 0.0542, 0.5546, 0.7431], ["O", "8d", 0.1845, 0.5455, 0.194], ["O", "8d", 0.2007, 0.171, 0.2975], ["F", "4c", 0.4427, 0.25, 0.1849]], "relaxed_in": "r²SCAN", "starting_structure": "a calculated one from the Materials Project"}, "values": {"host_band_gap_eV": 7.27, "stable_charges": [1, -1], "transition_levels": [{"charges": "+1/-1", "above_valence_band_eV": 5.03, "below_conduction_band_eV": 2.24}]}, "ground_state": {"method": "r²SCAN", "program": "our DFT code", "energy_above_hull_meV_per_atom": 0, "magnetic_order": "none"}, "notes_on_the_results": {"notes": ["Charges from +1 to −1 were calculated, in a supercell of 144 atoms whose images lie 9.1 Å apart. There, at one mean-value k-point, away from Γ, VASP relaxed twelve defect structures with PBEsol, and then, with r²SCAN, the best at each charge that the defect held. A relaxation stops, often at its first step in the second functional, once it is predicted to gain under 4 meV more in the first or 8 meV in the second, and that gain is counted. One that runs out of steps may have up to 50 meV left. The size correction (after Kumagai and Oba) uses a static permittivity of 6.5 to 7.2 by axis. Of three sites it is on the one that is lowest at a charge of +1, by 0.14 and 0.26 eV in PBEsol. Its other charges were started only there, and on another site its levels may differ. Of the five sites that O has, only three were calculated.", "VASP then ran HSE06 on three of the defect's structures and on the perfect cell, with the atoms held. Those are the states that were stable in r²SCAN or might become so, and the hybrid hasn't tested any other charge. The valence-band top is the perfect cell's highest level, moved by r²SCAN's step from its k-point to the true top, and the gap of 7.3 eV is HSE06's by our DFT code.", "As the Fermi level rises through the gap, the defect's charge goes from +1 to −1. (+1/−1) lies 5.03 eV above the valence-band top and 2.24 eV below the conduction-band bottom. It takes more than one electron at once (negative U), and there the charge 0 lies 0.50 eV higher.", "Counting from the valence-band top, the study from r²SCAN's energies, in the same gap, has (+1/−1) at 5.01 eV.", "At a charge of +1, it has 1 B at 1.50 Å and 2 Mg at 2.19 to 2.31 Å, where O had 1 B at 1.39 Å and 2 Mg at 2.04 to 2.11 Å. At a charge of −1, it has 3 Mg at 1.95 to 2.21 Å, where O had 1 B at 1.39 Å and 3 Mg at 2.04 to 2.21 Å (of which 1 B is now 2.46 Å away), and lies 0.4 Å off the site, and one B atom has moved 0.8 Å away from the defect's site.", "HSE06 often makes so wide a gap too narrow, by a few tenths of an eV or, in the widest, by over 2 eV, so levels may lie further from one edge or both than is given, and one just inside the true gap may be missed."]}, "run_times": {"this_property": ["Our DFT code, r²SCAN single point (72 atoms, 16 k-points): 11 s on 16 vCPUs (AMD EPYC).", "Our DFT code, HSE06 single point with band energies (72 atoms, 8 k-points, bands at 1 k-point): 3.1 min on 32 vCPUs (AMD EPYC).", "Our DFT code, r²SCAN single point with band energies (72 atoms, 32 k-points, bands at 4 k-points): 20 s on 16 vCPUs (AMD EPYC).", "Our DFT code, r²SCAN DFPT Γ-point phonons, permittivity and Born charges with their ground state (72 atoms, 16 k-points, further k-points of its own for the field's response): 5.1 min on 16 vCPUs (AMD EPYC).", "pydefect, finite-size charge corrections, 13 runs: 2 to 3 s each on 4 vCPUs (AMD EPYC), summing to 35 s.", "Its runs, timed or not, include those on the perfect crystal, and the semilocal search for the defect's structures."]}}